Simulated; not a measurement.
{"material": "amorphous In₅₃Zn₄₇ oxide", "family": "amorphous oxide semiconductors", "design": {"base": "In", "second": "Zn", "second_percent": 47, "third": null, "third_percent": 0, "fourth": null, "fourth_percent": 0}, "nominal_atomic_percent": {"In": 23.4, "O": 55.85, "Zn": 20.75}, "method": "One cell of this glass, which learned potentials quenched from the melt and DFT then relaxed. One cell's values scatter about the glass's. Springs kept the hot anions from pairing. So fast a quench leaves more disorder than a real glass has, and the composition may really crystallise or unmix. VASP then calculated the cells in r²SCAN+rVV10 at one k-point, without spin. A cell counts as relaxed if no force is over 0.15 eV/Å. A learned potential proposes how the ions follow a strain or a field, and directions in which it slides are pinned. That can leave one cell's modulus a fifth too high. The moduli are Voigt's averages, an upper bound. Neighbours are counted within 1.32 times the cation's usual distance to its three nearest anions, and their means are over the cations. The mean bond length averages each kind of bond's median. The formation energy is from the elements' crystals and molecules, whose runs had their own cutoff and k-meshes, with no correction. The electrons' responses are plain r²SCAN's. The spectrum is of independent electrons on a finer mesh, with the empty bands raised by HSE06's shift. Tauc's line is fitted where α is 30,000 to 200,000 per cm, and no gap is given where it ends well below the cells' lowest transitions. The index is at 633 nm, from ε∞ in a finite field, with that spectrum's dispersion.", "check_against_measurements": {"summary": "Against measurements on dense films and bulk glasses of oxides and oxynitrides, this method's mean error, and its root-mean-square error in a change, were: density 1% low and 5% (45 cases); Young's modulus 18% low and 21% (29 cases); index 1% high and 3% (34 cases); dielectric constant κ 3% low and 37% (76 cases); Tauc gap 13% low and 23% (31 cases, and 1 with no value). Over amorphous materials of all sorts, they were 1% high and 2% for 50 bond lengths, and 1% high and 13% for 53 coordination numbers. No formation energy or thermal conductivity was compared.", "properties": {"density": {"bar": "met", "least_change_taken_as_resolved": "12%"}, "Young's modulus": {"bar": "missed, with an error in a change of 21% (23% among films), against a bar of 11% and 64% for predicting no change", "least_change_taken_as_resolved": "26%"}, "refractive index": {"bar": "missed, with an error in a change of 4.1% among films, against a bar of 3.5% and 19% for predicting no change", "least_change_taken_as_resolved": "7%"}, "dielectric constant κ": {"bar": "missed, with an error in a change of 37% (45% among films), against a bar of 15% and 90% for predicting no change", "least_change_taken_as_resolved": "57%"}, "mean bond length": {"bar": "missed, with an error in a change of 2.7% among films, against a bar of 2% and 22% for predicting no change", "least_change_taken_as_resolved": "4%"}, "mean coordination number": {"bar": "missed, with an error in a change of 13% (15% among films), against a bar of 10% and 69% for predicting no change", "least_change_taken_as_resolved": "17%"}}}, "atoms_in_the_cell": {"In": 24, "O": 57, "Zn": 21}, "density_g_per_cm3": 6.256, "youngs_modulus_gpa": 91.436, "mean_coordination": 4.844, "mean_bond_length_angstrom": 2.083, "formation_energy_ev_per_atom": -1.648, "bulk_modulus_gpa": 87.652, "shear_modulus_gpa": 34.474, "failures": [], "structure_from_the_learned_potential": {"cubic_cell_side_angstrom": 11.042, "positions_angstrom": {"In": [[9.702, 5.823, 6.779], [9.636, 2.792, 5.951], [4.755, 4.137, 9.649], [7.877, 8.389, 6.883], [6.642, 10.76, 1.393], [1.779, 4.036, 0.932], [6.132, 4.486, 1.577], [4.782, 7.298, 10.726], [3.52, 9.848, 1.381], [9.937, 3.341, 9.315], [6.801, 3.666, 6.969], [8.544, 10.741, 3.874], [1.495, 1.945, 6.085], [1.827, 1.293, 9.826], [4.722, 6.176, 7.012], [4.056, 4.266, 4.385], [6.806, 0.293, 7.04], [9.29, 2.422, 1.748], [9.911, 5.423, 1.429], [1.71, 6.798, 7.086], [4.784, 1.177, 4.1], [6.96, 7.672, 1.855], [0.593, 10.382, 2.944], [1.162, 5.201, 4.233]], "O": [[6.128, 6.118, 2.954], [10.966, 3.653, 1.929], [8.374, 9.946, 0.483], [6.133, 3.123, 11.029], [2.605, 4.45, 2.879], [2.464, 9.596, 3.111], [5.665, 4.908, 5.628], [6.945, 7.15, 10.793], [8.496, 6.925, 5.27], [3.333, 5.347, 8.444], [0.181, 6.614, 5.609], [4.605, 5.358, 0.331], [2.949, 10.71, 10.523], [0.829, 5.846, 0.342], [7.482, 9.997, 5.613], [4.804, 11.004, 7.66], [9.537, 0.911, 5.211], [9.823, 8.037, 10.195], [9.309, 5.08, 10.371], [7.079, 9.601, 8.507], [5.939, 0.501, 10.619], [0.044, 0.022, 9.655], [2.47, 2.205, 7.982], [3.216, 2.773, 10.927], [2.935, 7.997, 0.499], [4.562, 10.352, 4.92], [6.32, 1.81, 5.582], [7.044, 9.407, 3.077], [5.506, 2.69, 8.288], [4.342, 8.496, 9.075], [0.364, 5.327, 8.106], [0.294, 6.519, 2.892], [2.803, 8.427, 6.411], [5.731, 7.894, 6.286], [8.174, 4.162, 2.123], [2.89, 5.564, 5.616], [1.208, 7.89, 8.835], [10.237, 0.577, 2.086], [10.811, 2.053, 7.56], [7.614, 1.225, 2.699], [6.175, 5.331, 8.431], [9.051, 1.943, 10.725], [3.495, 2.339, 5.337], [0.841, 3.174, 10.072], [4.665, 0.535, 2.072], [0.429, 3.523, 5.238], [8.118, 3.945, 5.075], [9.811, 9.738, 7.39], [8.65, 6.968, 8.111], [5.422, 8.968, 0.982], [8.053, 1.477, 8.167], [1.297, 0.057, 5.193], [0.489, 9.198, 1.225], [8.963, 7.21, 2.116], [8.836, 4.058, 7.593], [10.182, 9.399, 4.133], [5.378, 3.152, 3.148]], "Zn": [[1.348, 7.416, 1.439], [10.942, 6.437, 9.748], [7.181, 2.751, 3.909], [4.71, 1.783, 0.548], [9.925, 0.099, 0.161], [9.99, 7.45, 4.027], [10.804, 9.152, 8.949], [10.666, 10.371, 5.84], [7.177, 1.855, 9.896], [5.952, 9.077, 4.677], [2.727, 9.686, 5.002], [2.478, 8.908, 9.798], [9.758, 0.521, 8.199], [7.202, 5.703, 4.518], [7.757, 5.885, 9.484], [1.821, 4.067, 8.527], [4.401, 9.174, 7.133], [5.315, 10.19, 9.441], [4.217, 1.768, 7.209], [9.781, 8.57, 1.013], [7.986, 8.699, 9.936]]}}, "structure_relaxed_by_dft": {"cubic_cell_side_angstrom": 11.019, "positions_angstrom": {"In": [[9.659, 5.794, 6.748], [9.594, 2.773, 5.962], [4.733, 4.118, 9.624], [7.872, 8.387, 6.88], [6.63, 10.741, 1.397], [1.788, 4.038, 0.92], [6.119, 4.481, 1.567], [4.762, 7.265, 10.692], [3.507, 9.826, 1.369], [9.922, 3.336, 9.302], [6.775, 3.667, 6.953], [8.528, 10.721, 3.875], [1.478, 1.937, 6.05], [1.834, 1.29, 9.787], [4.704, 6.193, 7.003], [4.049, 4.269, 4.369], [6.777, 0.309, 7.04], [9.284, 2.411, 1.747], [9.889, 5.413, 1.426], [1.697, 6.76, 7.064], [4.799, 1.189, 4.086], [6.93, 7.659, 1.851], [0.609, 10.365, 2.969], [1.142, 5.182, 4.21]], "O": [[6.089, 6.106, 2.944], [10.953, 3.652, 1.935], [8.367, 9.921, 0.501], [6.141, 3.131, 10.994], [2.598, 4.43, 2.866], [2.463, 9.512, 3.095], [5.639, 4.912, 5.623], [6.921, 7.121, 10.777], [8.462, 6.936, 5.267], [3.313, 5.345, 8.42], [0.167, 6.599, 5.593], [4.573, 5.336, 0.336], [2.957, 10.684, 10.474], [0.825, 5.834, 0.327], [7.471, 10.002, 5.612], [4.781, 10.989, 7.66], [9.561, 0.914, 5.176], [9.798, 8.004, 10.199], [9.273, 5.053, 10.372], [7.065, 9.594, 8.498], [5.941, 0.506, 10.602], [0.066, 0.006, 9.627], [2.456, 2.199, 7.949], [3.222, 2.773, 10.876], [2.925, 7.982, 0.476], [4.564, 10.345, 4.917], [6.327, 1.824, 5.563], [7.032, 9.386, 3.073], [5.484, 2.681, 8.259], [4.338, 8.457, 9.038], [0.338, 5.293, 8.086], [0.292, 6.515, 2.877], [2.823, 8.369, 6.397], [5.74, 7.884, 6.275], [8.15, 4.135, 2.15], [2.866, 5.545, 5.599], [1.191, 7.867, 8.791], [10.244, 0.587, 2.093], [10.8, 2.038, 7.547], [7.596, 1.223, 2.695], [6.143, 5.328, 8.419], [9.056, 1.924, 10.707], [3.477, 2.334, 5.307], [0.84, 3.159, 10.064], [4.639, 0.537, 2.069], [0.402, 3.523, 5.231], [8.113, 3.975, 5.082], [9.784, 9.71, 7.377], [8.637, 6.95, 8.097], [5.409, 8.955, 0.967], [8.048, 1.488, 8.145], [1.316, 0.035, 5.163], [0.48, 9.214, 1.224], [8.923, 7.177, 2.13], [8.803, 4.047, 7.601], [10.161, 9.38, 4.129], [5.375, 3.155, 3.138]], "Zn": [[1.344, 7.416, 1.427], [10.908, 6.411, 9.718], [7.202, 2.793, 3.87], [4.708, 1.784, 0.539], [9.954, 0.075, 0.18], [9.962, 7.438, 4.019], [10.763, 9.122, 8.947], [10.659, 10.337, 5.838], [7.183, 1.85, 9.883], [5.947, 9.058, 4.671], [2.749, 9.626, 4.981], [2.469, 8.879, 9.745], [9.737, 0.515, 8.201], [7.16, 5.727, 4.52], [7.739, 5.866, 9.466], [1.81, 4.05, 8.499], [4.402, 9.173, 7.111], [5.281, 10.171, 9.444], [4.198, 1.769, 7.166], [9.756, 8.542, 1.042], [7.963, 8.683, 9.932]]}}, "run_times": ["melt and quench on the learned potential PET-MAD-S 1.6 (with VASP's single points, to correct its pressure), 4 runs (102 to 104 atoms): 2,368 to 4,742 s each on 16 vCPUs (AMD EPYC, Intel Xeon).", "r²SCAN+rVV10 relaxation in VASP, 6 runs (102 to 104 atoms): 780 to 2,290 s each on 16 vCPUs (AMD EPYC, Intel Xeon).", "r²SCAN response to a field in VASP, 4 runs (102 to 104 atoms): 1,815 to 3,767 s each on 16 vCPUs (AMD EPYC, Intel Xeon).", "r²SCAN+rVV10 force constants in VASP, 4 runs (102 to 104 atoms): 1,419 to 2,734 s each on 16 vCPUs (AMD EPYC, Intel Xeon).", "r²SCAN+rVV10 elastic constants in VASP, 6 runs (102 to 104 atoms): 2,547 to 9,538 s each on 16 vCPUs (AMD EPYC, Intel Xeon).", "HSE06 levels in VASP, 4 runs (102 to 104 atoms): 287 to 375 s each on 16 vCPUs (AMD EPYC, Intel Xeon).", "r²SCAN optical spectrum in VASP, 4 runs (102 to 104 atoms): 1,595 to 5,193 s each on 16 vCPUs (AMD EPYC, Intel Xeon).", "melt and quench on the learned potential PET-MAD-S 1.6, 2 runs (102 atoms): 9,605 to 13,929 s each on 4 vCPUs (AMD EPYC)."]}